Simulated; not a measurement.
{"formula": "BaPuO4(OH)·H2O", "space_group": "P-1", "property": "refractive index and optical absorption", "method": {"name": "r²SCAN by independent particles, moved to HSE06's gap, without excitons, local fields, phonons or spin–orbit coupling", "program": "dft", "known_error": "We have no test on magnets, and in our tests on 54 other crystals with direct gaps over 1.2 eV, it missed the refractive index measured below the gap by 3% on average."}, "notes": ["In a magnet one shift for all transitions is crude, and those within an ion's own shell, which colour many such crystals, are missing. With Pu, spin–orbit coupling could lower the edge by anything from almost nothing to about 1.2 eV, and no value from this spectrum is corrected for that. If p, d or f levels of Pu form a band edge, spin–orbit coupling mixes them, which can brighten a weak or forbidden transition, though not one that parity forbids, and can shrink the spread between polarisations. r²SCAN misplaces the f levels of Pu, so the transitions from or to them are unreliable.", "Spin–orbit coupling, which is left out, splits a partly filled f shell, and may change the gap and this spectrum markedly.", "The onsets share the error of HSE06's gap. We have no test on such magnets, and in our tests on four magnetic dioxides of actinides HSE06 missed the measured gap by 0.3 eV on average.", "Coordinates of k are in the reciprocal axes of the conventional cell.", "The remaining notes are on the crystal's structure and ground state.", "A partly filled 5f shell has several states in r²SCAN, and a calculation can end in one that is up to 0.1 eV per atom above the lowest, with another gap and another ranking of the magnetic orders.", "r²SCAN puts the filled 5f levels of plutonium too high and the empty ones too low, so the real gap may be much wider than r²SCAN's, as it was by 1.5 to 2 eV in our tests of three dioxides.", "With spin–orbit coupling a gap in r²SCAN is usually too narrow, so it needn't be nearer the real one than the gap without.", "r²SCAN can choose the wrong magnetic order, or give one to a crystal that really has none."], "caution": "The crystal's structure or ground state is in some doubt; see the notes after the results.", "values": {"refractive_index_at_long_wavelengths": 1.9, "electronic_permittivity": 3.63, "refractive_index_at_589_nm": 1.96, "refractive_index_at_589_nm_by_polarisation": {"at 57° from b": 1.81, "at 37° from b": 1.99, "at 18° from a": 2.07}, "birefringence_at_long_wavelengths": 0.246, "birefringence_at_589_nm": 0.266, "abbe_number": 21, "onset_of_direct_absorption_at_1_per_μm_eV": 3.8, "onset_above_band_gap_eV": 0.2, "onset_of_direct_absorption_at_10_per_μm_eV": 4.1, "direct_absorption_at_589_nm_per_μm": 0, "efficiency_of_an_ideal_solar_cell_0.5_μm_thick_by_direct_absorption_percent": 0.3}, "structure": {"cell": {"a": 6.743, "b": 6.986, "c": 7.397, "alpha": 89.56, "beta": 65.64, "gamma": 66.13}, "sites": [["Ba", "2i", 0.2092, 0.46, 0.1672], ["Pu", "1a", 0, 0, 0], ["Pu", "1h", 0.5, 0.5, 0.5], ["O", "2i", 0.0766, 0.2316, 0.9803], ["O", "2i", 0.2115, 0.4922, 0.5392], ["O", "2i", 0.2483, 0.8409, 0.0701], ["O", "2i", 0.2926, 0.8651, 0.6598], ["O", "2i", 0.3198, 0.082, 0.3267], ["O", "2i", 0.4656, 0.4348, 0.7522], ["H", "2i", 0.2635, 0.9539, 0.5628], ["H", "2i", 0.3451, 0.9638, 0.2378], ["H", "2i", 0.4774, 0.0626, 0.3149]], "relaxed_in": "r²SCAN", "starting_structure": "a guess, made by putting other elements into another crystal's structure, and relaxing or resizing it with learned potentials"}, "ground_state": {"method": "r²SCAN", "program": "dft", "energy_above_hull_meV_per_atom": 6, "magnetic_order": "ferrimagnetic"}, "notes_on_the_results": {"notes": ["Every transition is moved up by 1.41 eV, which makes the least direct gap 3.60 eV, as in HSE06. That is also its band gap.", "The transition across r²SCAN's least direct gap, at the zone-boundary point k = (0, 0.5, −0.5), is forbidden or nearly so: its Kane energy 2|p|²/m is under 0.01 eV. The first transition at that point whose mean Kane energy is 1 eV or more lies 2.92 eV higher.", "Some polarisation reaches 1 per μm at 3.76 eV, and at 3.88 eV all of them do, a spread of 0.13 eV. The first polarisation lies at 53° from c and the last at 21° from a, 83° apart.", "Up to 11 eV, the mean ε₂, smoothed by 0.1 eV, has peaks of 3.6 at 4.4 eV, 3.6 at 7.3 eV, 3.1 at 8.2 eV and 3.6 at 9.4 eV.", "The remaining notes are on the crystal's structure and ground state.", "The ground state's moments on plutonium are the spins alone, without the orbital moments that spin–orbit coupling brings. The real moments on plutonium, and their order, may be quite different, or they may vanish.", "Its opposed Pu moments are equal, as in an antiferromagnet, and it counts as ferrimagnetic only because no symmetry relates their sites."]}, "run_times": {"this_property": ["HSE06 single point with band energies, 2 runs (22 atoms, 3×3×3 k-mesh, bands at 7 k-points, spin-polarised): 4.2 to 6.8 min each on 16 vCPUs (Intel Xeon).", "PBEsol+U single point, 2 runs (22 atoms, 12 k-points, spin-polarised): 22 to 25 s each on 4 vCPUs (Intel Xeon).", "PBEsol+U search for the lowest filling of the orbitals (22 atoms, 12 k-points, spin-polarised, light settings): 21 s on 4 vCPUs (Intel Xeon).", "r²SCAN single point with independent-particle optics, 2 runs (22 atoms, 150 k-points, spin-polarised): 43 s (1 k-point for the optics, 65 empty bands) and 4.8 min (97 empty bands, k·p interpolation between the k-points) on 16 vCPUs (AMD EPYC).", "Together these used 4.5 vCPU-hours."]}}